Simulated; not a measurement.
{"material": "amorphous SiO₂/largely crystalline HfO₂ with an oxide layer of 50% P and 50% U", "family": "dipole layers between amorphous silica and largely crystalline hafnia", "design": {"dopant": "U", "codopant": "P", "share": 50}, "added_cations_1e14_per_cm2": {"P": 3.63, "U": 3.63}, "method": "Learned potentials made this structure. NEP89 quenched the two films, and PET-MAD relaxed them, and then, with every mass set to 25 u, melted the middle of the stack at 5000 K, held it at 3200 K for 4.5 ps, cooled it to 1400 K in 9 ps and then to 100 K, and relaxed it. r²SCAN at 500 eV (PAW, Γ point, dipole correction) then relaxed it for up to 12 steps, towards 0.12 eV/Å. Atoms tagged 0 stayed where the potentials put them, and those tagged 2 moved as one body. The undoped stacks' and crystalline oxides' values were calculated beforehand in the DFT code, with the same PAW files. A threshold shift is the vacuum step of a blank, which is the same stack with a layer of HfO₂, less this stack's. In trials with P alone, no chain of bonds joined the silica to the hafnia in 3 of 16 cells. The shift of such a cell is that of two separate faces with the oxide between them, and not of a bonded gate stack.", "check_against_measurements": "This method missed its check: for six elements, differences between mean shifts were 0.32 V off, where 0.25 was allowed and predicting no change gives 0.44. That supports a large change's direction, and not its size. The other quantities are unchecked. No measured shift was compared for P. No measured shift was compared for U.", "limits": "There is no silicon channel, gate metal or fixed charge, and the layer was put at the interface by hand. The potentials have no explicit long-range electrostatics. PET-MAD's energies favour large dipoles more than r²SCAN's do, so it probably exaggerates differences between layers. The slab's free faces can set its gap. The melt's height is fixed by an assumed volume for each oxide, which the added thickness mostly repeats.", "note": "This is one small glass. Its step scatters from glass to glass by 0.6 to 1.2 V, depending on the layer, so only the mean of many is a prediction. A state's shares are as the DFT code divides it among the atoms, and another division would give other shares.", "zero_of_the_shifts": "The blank only adds HfO₂ to HfO₂, which should shift nothing, yet its vacuum step lies 0.26 ± 0.05 V from that of the stack with no layer, for an unknown cause. So the zero of these shifts is unsure by about that much, and those from the blank were mostly more negative than the measured ones.", "threshold_shift_of_all_cells_V": {"mean": -0.467, "standard_error": 0.073, "cells": 119, "mean_from_the_stack_with_no_layer": -0.19}, "r2SCAN": {"vacuum_step_hafnia_less_silica_eV": -0.02, "slab_gap_eV": 0.965, "highest_filled_state_shares": {"O": 0.95, "Si": 0.0, "Hf": 0.05, "U": 0.0, "P": 0.0}, "lowest_empty_state_shares": {"O": 0.11, "Si": 0.0, "Hf": 0.0, "U": 0.89, "P": 0.0}, "threshold_shift_V": -1.55, "largest_force_left_eV_per_angstrom": 0.096, "dopants": {"P": {"effective_coordination_number": 3.89, "oxygen_bond_angstrom": 1.542, "share_of_its_oxygens_on_Si": 0.2, "share_of_its_oxygens_on_Hf": 0.4}, "U": {"effective_coordination_number": 3.24, "oxygen_bond_angstrom": 1.936, "share_of_its_oxygens_on_Si": 0.07, "share_of_its_oxygens_on_Hf": 0.4}}, "Si_O_Si_bridges": 46, "oxygens_on_one_Si": 4, "O_O_bonds": 0}, "structure_from_the_learned_potentials": {"cell_angstrom": [10.5, 10.5, 31.0], "elements": "O Si Si O O Si Si O O Si O O O O O O Si Si O O O O O Si O O O O O Si O O Si Si Si O O O O O Si O Si O O Si O Si O O O O O O Si Si Si O Si O Si O O O O O Si Si Si O O O O O O O Hf O O Hf Hf O Hf O Hf O O Hf O O O Hf O O Hf O Hf O O Hf O O O O Hf O O O Hf Hf O O O Hf O Hf O Hf O O O Hf O Hf O Hf O O O Hf O O Hf O O Hf O Hf O O O Hf O O U U O O O O O O O O O O O O O P P O O O O O O P U P O O O U", "tags": "011101101001001000001100111100000101100011010011010001100011010011011000122121121211212112122221111211222212211222212111211221121211122122112122111111111111111111111111111111", "positions_angstrom": [[3.617, 1.126, 7.616], [0.254, 0.802, 11.827], [7.864, 0.734, 12.051], [7.92, 0.923, 10.428], [2.63, 7.328, 5.79], [6.671, 4.577, 11.146], [3.07, 1.22, 11.667], [6.095, 4.151, 6.027], [6.827, 7.436, 13.458], [1.507, 3.139, 6.412], [9.418, 0.23, 6.244], [1.961, 8.395, 10.145], [2.141, 4.634, 6.174], [0.182, 6.115, 6.236], [6.253, 3.169, 10.403], [10.441, 2.784, 6.08], [6.279, 2.517, 6.217], [1.749, 6.162, 6.566], [7.219, 9.412, 7.095], [8.988, 1.961, 8.166], [0.169, 9.408, 16.916], [9.362, 1.066, 12.606], [2.459, 2.173, 5.516], [8.832, 9.543, 7.196], [6.175, 4.161, 12.635], [5.437, 8.168, 11.446], [8.034, 7.535, 10.986], [2.063, 7.556, 12.476], [9.32, 8.074, 6.8], [2.61, 7.685, 8.885], [4.846, 8.746, 6.557], [6.202, 2.205, 7.816], [6.778, 5.261, 7.017], [6.968, 8.234, 12.02], [9.443, 6.507, 7.172], [10.497, 1.183, 10.263], [6.796, 1.638, 12.815], [1.699, 2.822, 8.007], [9.465, 6.393, 8.803], [7.808, 2.2, 5.765], [1.11, 6.253, 12.367], [5.786, 5.835, 10.65], [3.26, 8.761, 6.333], [10.384, 6.481, 11.343], [5.09, 1.649, 5.5], [9.194, 1.832, 6.542], [2.99, 1.568, 10.09], [1.988, 8.964, 11.648], [9.324, 9.931, 8.695], [8.236, 4.975, 10.869], [3.969, 6.852, 9.199], [2.619, 8.9, 7.811], [6.53, 4.688, 8.517], [0.589, 9.709, 11.96], [5.599, 2.684, 13.073], [3.077, 2.262, 8.644], [6.088, 8.315, 7.463], [6.265, 6.781, 6.972], [9.037, 6.347, 10.428], [1.598, 1.595, 12.281], [3.602, 1.123, 5.986], [4.281, 2.037, 12.339], [8.343, 5.433, 6.673], [1.749, 6.509, 8.173], [7.466, 9.702, 12.357], [8.42, 9.334, 18.163], [5.746, 3.326, 8.894], [9.169, 0.9, 9.383], [5.28, 7.262, 10.094], [5.972, 8.356, 9.095], [3.092, 10.142, 5.483], [4.138, 3.494, 8.744], [9.83, 8.726, 14.796], [0.245, 7.885, 23.494], [0.294, 9.636, 25.448], [5.205, 2.907, 14.642], [1.66, 9.635, 23.974], [5.133, 6.358, 14.912], [6.426, 0.818, 19.734], [6.908, 2.628, 23.992], [0.251, 7.862, 21.349], [5.497, 0.883, 23.504], [5.374, 1.109, 21.376], [3.499, 0.721, 20.773], [9.5, 4.379, 25.084], [8.688, 6.655, 18.202], [8.352, 9.632, 25.514], [0.434, 4.426, 21.356], [1.696, 6.604, 18.515], [8.02, 4.378, 23.705], [0.323, 0.577, 15.041], [6.908, 6.129, 23.992], [3.095, 9.633, 25.508], [8.354, 6.132, 25.514], [1.659, 2.634, 23.971], [6.344, 9.676, 21.783], [2.462, 9.689, 19.946], [9.485, 1.584, 17.668], [6.688, 2.615, 21.87], [6.912, 9.63, 23.987], [0.591, 8.828, 19.56], [8.338, 2.419, 15.184], [5.538, 2.628, 25.464], [5.493, 4.378, 23.506], [1.658, 6.135, 23.973], [2.774, 7.885, 23.69], [7.031, 4.586, 19.815], [8.023, 7.88, 23.7], [9.498, 7.881, 25.084], [5.656, 4.428, 21.359], [6.898, 6.153, 21.882], [5.494, 7.874, 23.505], [8.353, 2.628, 25.517], [9.501, 0.882, 25.082], [5.539, 6.126, 25.464], [3.581, 9.393, 16.229], [0.243, 4.383, 23.492], [5.242, 7.621, 21.415], [10.416, 6.583, 16.406], [6.474, 7.811, 19.763], [0.296, 2.634, 25.449], [2.558, 2.463, 20.022], [4.431, 2.99, 20.675], [4.242, 4.382, 25.086], [5.538, 9.63, 25.455], [8.966, 7.958, 16.737], [1.354, 6.165, 21.881], [2.777, 0.882, 23.688], [1.485, 9.376, 21.84], [4.242, 7.881, 25.086], [1.357, 0.976, 19.326], [3.357, 2.845, 17.983], [7.519, 9.608, 20.02], [2.773, 4.387, 23.69], [0.294, 6.132, 25.45], [10.212, 10.494, 18.667], [0.248, 0.888, 23.492], [4.243, 0.881, 25.084], [1.326, 4.083, 19.556], [1.641, 2.836, 21.788], [8.025, 0.881, 23.697], [7.959, 6.421, 20.03], [3.096, 2.633, 25.5], [3.096, 6.135, 25.505], [0.401, 5.487, 18.012], [10.0, 2.562, 15.784], [1.701, 4.7, 12.025], [7.177, 7.526, 15.875], [5.165, 4.922, 16.972], [9.572, 4.155, 17.625], [9.3, 3.2, 20.546], [9.909, 5.922, 20.357], [6.928, 2.586, 17.873], [0.974, 5.72, 13.937], [4.094, 7.386, 16.888], [0.163, 3.405, 13.761], [4.359, 5.873, 21.274], [3.012, 5.254, 16.023], [3.775, 0.967, 15.919], [0.43, 9.601, 15.379], [1.425, 4.22, 13.545], [2.66, 3.614, 14.129], [8.791, 8.221, 20.958], [3.168, 10.077, 11.851], [3.094, 9.692, 18.018], [8.964, 0.558, 20.102], [5.267, 8.881, 14.949], [4.311, 5.996, 16.323], [8.05, 2.614, 19.251], [6.09, 7.612, 14.822], [3.807, 8.466, 20.533], [1.895, 9.139, 15.146], [1.214, 2.966, 16.352], [3.844, 2.977, 16.159]]}, "structure_after_r2SCAN": {"cell_angstrom": [10.5, 10.5, 31.0], "elements": "O Si Si O O Si Si O O Si O O O O O O Si Si O O O O O Si O O O O O Si O O Si Si Si O O O O O Si O Si O O Si O Si O O O O O O Si Si Si O Si O Si O O O O O Si Si Si O O O O O O O Hf O O Hf Hf O Hf O Hf O O Hf O O O Hf O O Hf O Hf O O Hf O O O O Hf O O O Hf Hf O O O Hf O Hf O Hf O O O Hf O Hf O Hf O O O Hf O O Hf O O Hf O Hf O O O Hf O O U U O O O O O O O O O O O O O P P O O O O O O P U P O O O U", "tags": "011101101001001000001100111100000101100011010011010001100011010011011000122121121211212112122221111211222212211222212111211221121211122122112122111111111111111111111111111111", "positions_angstrom": [[3.617, 1.126, 7.616], [0.278, 0.789, 11.82], [7.894, 0.76, 12.055], [7.942, 0.961, 10.432], [2.63, 7.328, 5.79], [6.672, 4.58, 11.145], [3.088, 1.205, 11.665], [6.095, 4.151, 6.027], [7.012, 7.444, 13.426], [1.507, 3.139, 6.412], [9.418, 0.23, 6.244], [1.962, 8.39, 10.144], [2.141, 4.634, 6.174], [0.182, 6.115, 6.236], [6.264, 3.172, 10.396], [10.441, 2.784, 6.08], [6.279, 2.517, 6.217], [1.749, 6.162, 6.566], [7.219, 9.412, 7.095], [8.988, 1.961, 8.166], [0.503, 9.3, 16.992], [9.396, 1.051, 12.607], [2.459, 2.173, 5.516], [8.832, 9.543, 7.196], [6.161, 4.168, 12.624], [5.471, 8.15, 11.462], [8.055, 7.559, 10.932], [2.075, 7.521, 12.461], [9.32, 8.074, 6.8], [2.61, 7.685, 8.885], [4.846, 8.746, 6.557], [6.202, 2.205, 7.816], [6.778, 5.261, 7.017], [7.017, 8.249, 11.994], [9.443, 6.507, 7.172], [10.522, 1.169, 10.252], [6.844, 1.673, 12.833], [1.699, 2.822, 8.007], [9.465, 6.393, 8.803], [7.808, 2.2, 5.765], [1.108, 6.222, 12.379], [5.782, 5.829, 10.637], [3.26, 8.761, 6.333], [10.388, 6.474, 11.35], [5.09, 1.649, 5.5], [9.194, 1.832, 6.542], [3.008, 1.562, 10.087], [1.998, 8.943, 11.654], [9.324, 9.931, 8.695], [8.235, 4.987, 10.873], [3.969, 6.852, 9.199], [2.619, 8.9, 7.811], [6.53, 4.688, 8.517], [0.604, 9.695, 11.955], [5.614, 2.684, 13.075], [3.077, 2.262, 8.644], [6.088, 8.315, 7.463], [6.265, 6.781, 6.972], [9.048, 6.348, 10.425], [1.618, 1.583, 12.276], [3.602, 1.123, 5.986], [4.31, 2.009, 12.339], [8.343, 5.433, 6.673], [1.749, 6.509, 8.173], [7.47, 9.731, 12.322], [8.766, 9.184, 18.255], [5.746, 3.326, 8.894], [9.183, 0.902, 9.386], [5.284, 7.262, 10.1], [5.972, 8.356, 9.095], [3.092, 10.142, 5.483], [4.138, 3.494, 8.744], [10.146, 8.718, 14.848], [0.556, 7.683, 23.565], [0.605, 9.434, 25.52], [5.236, 2.914, 14.638], [1.971, 9.432, 24.045], [5.498, 6.327, 14.973], [6.754, 0.613, 19.82], [7.22, 2.426, 24.064], [0.588, 7.657, 21.419], [5.809, 0.68, 23.575], [5.684, 0.9, 21.463], [3.806, 0.568, 20.858], [9.812, 4.176, 25.156], [8.988, 6.536, 18.26], [8.664, 9.43, 25.585], [0.728, 4.21, 21.441], [1.966, 6.312, 18.526], [8.331, 4.175, 23.777], [0.597, 0.582, 15.208], [7.22, 5.926, 24.063], [3.407, 9.43, 25.58], [8.666, 5.93, 25.585], [1.971, 2.431, 24.042], [6.679, 9.483, 21.863], [2.802, 9.524, 20.041], [9.835, 1.43, 17.785], [6.999, 2.416, 21.911], [7.223, 9.428, 24.059], [0.949, 8.634, 19.613], [8.518, 2.078, 15.386], [5.85, 2.426, 25.536], [5.804, 4.175, 23.577], [1.97, 5.932, 24.045], [3.086, 7.683, 23.761], [7.332, 4.395, 19.885], [8.334, 7.678, 23.772], [9.81, 7.678, 25.155], [5.945, 4.241, 21.434], [7.213, 5.959, 21.943], [5.806, 7.671, 23.576], [8.664, 2.425, 25.589], [9.812, 0.679, 25.154], [5.851, 5.924, 25.536], [3.875, 9.402, 16.281], [0.554, 4.181, 23.564], [5.566, 7.434, 21.489], [10.721, 6.445, 16.491], [6.808, 7.629, 19.837], [0.607, 2.432, 25.521], [2.876, 2.306, 20.082], [4.768, 2.805, 20.686], [4.553, 4.18, 25.157], [5.849, 9.428, 25.526], [9.315, 7.846, 16.799], [1.653, 5.955, 21.942], [3.088, 0.68, 23.759], [1.834, 9.162, 21.897], [4.553, 7.679, 25.157], [1.701, 0.806, 19.375], [3.579, 2.788, 17.996], [7.855, 9.406, 20.119], [3.084, 4.184, 23.761], [0.606, 5.93, 25.522], [10.55, 10.313, 18.789], [0.559, 0.686, 23.563], [4.554, 0.678, 25.156], [1.572, 3.866, 19.613], [1.984, 2.664, 21.849], [8.337, 0.678, 23.769], [8.265, 6.225, 20.101], [3.408, 2.431, 25.572], [3.407, 5.933, 25.577], [0.588, 5.262, 18.106], [10.134, 2.495, 15.971], [1.639, 4.646, 12.047], [7.546, 7.538, 15.83], [5.295, 4.852, 17.019], [9.632, 3.984, 17.749], [9.582, 3.025, 20.71], [10.217, 5.708, 20.396], [7.252, 2.368, 18.019], [0.964, 5.707, 13.95], [4.309, 7.341, 16.87], [0.117, 3.388, 13.87], [4.672, 5.703, 21.328], [3.299, 5.262, 15.812], [3.909, 1.02, 15.98], [0.724, 9.584, 15.468], [1.373, 4.188, 13.58], [2.612, 3.547, 14.126], [9.132, 8.017, 21.028], [3.182, 10.058, 11.838], [3.462, 9.631, 18.071], [9.298, 0.378, 20.218], [5.564, 8.87, 15.01], [4.572, 5.97, 16.298], [8.321, 2.41, 19.429], [6.4, 7.613, 14.85], [4.201, 8.338, 20.549], [2.199, 9.174, 15.186], [1.333, 3.201, 16.502], [3.831, 3.022, 16.137]]}, "run_times": ["melt and quench of 2 cells with the learned potential PET-MAD, 64 runs (174 atoms): 2,369 to 5,615 s each on 4 vCPUs (AMD EPYC, Intel Xeon).", "r²SCAN relaxation, 128 runs (174 atoms): 483 to 8,116 s each on 16 vCPUs (AMD EPYC, Intel Xeon).", "HSE06 single point, 4 runs (174 atoms): 619 to 844 s each on 16 vCPUs (AMD EPYC)."]}